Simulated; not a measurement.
{"formula": "GaSe", "space_group": "P-6m2", "property": "vacancy", "of": {"defect": "Se vacancy", "site": ["Se", "2g", 0, 0, 0.3523], "charge": 0}, "method": {"name": "r²SCAN+rVV10 supercell, relaxed in a fixed cell", "program": "dft", "known_error": "In 25 pure metals the vacancy's energy was 0.3 eV from the measured one on average and up to 1.1 eV off, and five vacancies other than O's in compounds with a gap were 0.2 to 1.1 eV too low; no alloy or metallic compound was checked, and of magnetic compounds only two oxides, whose O vacancies were 0.3 and 0.9 eV too high."}, "notes": ["It is in a supercell of 72 atoms that repeats every 11.3 Å.", "In the compound the chemical potential of Se is at most its element's, and wherever it is lower, the vacancy costs less by as much.", "Only the neutral defect was calculated, though in a crystal with a gap a charged one may cost less.", "An element's sites are numbered in the order in which the structure lists them.", "The remaining notes are on the crystal's structure and ground state.", "The gap in r²SCAN+rVV10 is typically 20 to 30% too narrow, by our tests."], "values": {"formation_energy_with_its_atom_put_in_its_element_eV": 3.19, "the_same_with_no_atom_moved_eV": 3.53, "element_as": "trigonal Se (space group P3_121)", "change_of_net_moment_muB": 0.0}, "structure": {"cell": {"a": 3.755, "c": 16.06}, "sites": [["Ga", "2g", 0, 0, 0.0757], ["Ga", "2h", "1/3", "2/3", 0.4243], ["Se", "2g", 0, 0, 0.3523], ["Se", "2i", "2/3", "1/3", 0.1478]], "relaxed_in": "r²SCAN+rVV10", "starting_structure": "a measured one from the Crystallography Open Database"}, "ground_state": {"method": "r²SCAN+rVV10", "program": "dft", "energy_above_hull_meV_per_atom": 0, "magnetic_order": "none"}, "notes_on_the_results": {"notes": ["Of the sites that DFT relaxed, the cheapest is Se1.", "Relaxing moves the nearest atoms: 3 Ga by 0.28 Å inwards. The distances that shorten by 0.4 Å or more, to under 3.6 Å, are 3 Ga–Ga from 3.76 to 3.21 Å.", "The crystal's gap in r²SCAN+rVV10 is 1.43 eV, and the vacancy leaves 2.0 empty states in it, about 0.9 eV above the valence band (from 0.8 to 1.4 eV in this cell). Further empty levels lie down to about 0.2 eV under the conduction band, and its filled levels lie in the valence band or near it, so any electrons that it frees lie that low, which doesn't rule out a deep donor.", "A learned potential (PET-OMat) gave DFT its first guesses, and found no other low minimum by pushing the atoms around this vacancy. From the undistorted crystal, DFT reached the same energy. Also relaxed: Se2, 0.01 eV higher (its largest move is Ga's 0.32 Å and its shortest new contact is Ga–Ga at 3.21 Å)."]}, "run_times": {"this_property": ["The learned potential PET-OMat, relaxations of a supercell with a vacancy (71 atoms, 2 defect positions): 55 s on 16 vCPUs (AMD EPYC).", "r²SCAN+rVV10 relaxation in a fixed cell, 5 runs (2×2×2 k-mesh): from 43 s (71 atoms, 5 steps) to 57 s (72 atoms, 5 steps) on 16 vCPUs (AMD EPYC), summing to 4.2 min.", "r²SCAN+rVV10 single point, 12 runs (71 atoms): from 27 s (2×2×2 k-mesh) to 78 s (18 k-points) on 16 vCPUs (AMD EPYC), summing to 12 min.", "r²SCAN+rVV10 single point, 2 runs (8 atoms): 9 s (72 k-points) and 13 s (162 k-points) on 4 vCPUs.", "Together these used 4.5 vCPU-hours.", "Its runs, timed or not, include those on the perfect crystal, but not any shared ones behind its element's energy."]}}